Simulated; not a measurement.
{"formula": "La5Ru2Sn", "space_group": "I4/mcm", "property": "orbital make-up of the electronic states", "method": {"name": "r²SCAN, with Löwdin's projections of the states", "program": "our DFT code", "known_error": "In our tests on 61 crystals, our DFT code and VASP agreed within 0.05 eV on a centre and 1 point on a share nine times in ten, but another choice of orbitals often changes a share by 10 to 60% of itself, and typically moves a centre by 0.1 eV, or by 0.3 for an early metal's d and 0.7 for a metal's p."}, "notes": ["Our DFT code projects the states on free atoms' orbitals, made orthogonal by Löwdin's method, and our own script averages over energy, so counts and shares are approximate.", "A shell's centre is the mean energy of the middle 80% of its filled states, over all its element's atoms, and its marks are the means around their 10% and 90% points. Its count includes its share of the bonds, so a formally empty shell has one too.", "Energies are from the Fermi level, and states are counted down to −12 eV, or −17 for La 5d, Sn 5s and Sn 5p. A shell may have gaps between its marks, so its centre is a mean and needn't be a level. Weight in a distant band can pull a mark far out, and the centre too.", "Densities of states are of both spins, and are converged to about 5%, except beside narrow peaks and in dips. Those at the Fermi level are averaged over about 0.1 eV, so beside a steep edge they take in its tail.", "The rest of the states lies in shells that aren't named, such as most elements' outer s, or in no orbital, as between the atoms. Most metals' empty p shells aren't projected on, so their neighbours' counts and shares take in part of that weight.", "The d shell of La is wide enough to take in part of the neighbours' states, so its weight in the filled states and at the Fermi level can be too high.", "The f shell of La is empty in the free atom, so its count is mixed in from other states, and its weight in the filled states and at the Fermi level depends much on the projection.", "These states are calculated without spin–orbit coupling, which would split Sn 5p."], "structure": {"cell": {"a": 8.04, "c": 14.301}, "sites": [["La", "4c", 0, 0, 0], ["La", "16l", 0.162, 0.662, 0.1305], ["Ru", "8h", 0.3509, 0.8509, 0], ["Sn", "4a", 0, 0, 0.25]], "relaxed_in": "r²SCAN", "starting_structure": "a calculated one from the Alexandria database"}, "values": {"filled_shells": {"La 5d": {"electrons_per_atom": 2.1, "centre_eV": -1.89, "lower_mark_eV": -3.5, "upper_mark_eV": -0.3}, "La 4f": {"electrons_per_atom": 0.2, "centre_eV": -1.48, "lower_mark_eV": -2.6, "upper_mark_eV": -0.2}, "Ru 4d": {"electrons_per_atom": 7.4, "centre_eV": -1.96, "lower_mark_eV": -2.8, "upper_mark_eV": -1.2}, "Sn 5s": {"electrons_per_atom": 1.4, "centre_eV": -7.13, "lower_mark_eV": -7.3, "upper_mark_eV": -6.3}, "Sn 5p": {"electrons_per_atom": 3.0, "centre_eV": -1.71, "lower_mark_eV": -2.8, "upper_mark_eV": -0.8}}, "states_at_the_fermi_level_per_eV_per_atom": 1.06, "mean_states_per_eV_per_atom_in_ranges_from_the_fermi_level": {"−1.5 to 0 eV": 0.82, "−0.3 to 0 eV": 0.9, "0 to 0.3 eV": 0.98, "0 to 1.5 eV": 1.24}, "shares_at_the_fermi_level_percent": {"La 5d": 63, "Ru 4d": 10, "La 4f": 7, "Sn 5p": 5, "the rest": 15}, "states_at_the_fermi_level_per_eV_per_atom_of_its_element": {"La 5d": 1.06, "La 4f": 0.11, "Ru 4d": 0.44, "Sn 5s": 0.029, "Sn 5p": 0.4}}, "ground_state": {"method": "r²SCAN", "program": "our DFT code", "energy_above_hull_meV_per_atom": 30, "magnetic_order": "none"}, "notes_on_the_results": {"notes": ["Within 1.5 eV of the Fermi level the density of states, per eV and atom and averaged over about 0.1 eV, is highest (2.00) at +1.45 eV. Within 1.5 eV of the Fermi level it is lowest (0.11) at −0.70 eV."]}, "run_times": {"this_property": ["Our DFT code, r²SCAN single point with density of states (16 atoms, 5×5×5 k-mesh, 10×10×10 k-mesh for the density of states): 50 s on 16 vCPUs (AMD EPYC)."]}}